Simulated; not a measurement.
{"formula": "Y3Ru2Au", "space_group": "P4/mmm", "property": "Mössbauer parameters", "of": {"nucleus": "197Au"}, "method": {"name": "r²SCAN", "program": "dft", "known_error": "Those of linear gold(I) were 11 to 38% too small, and those of square-planar gold(III) up to 1.9 mm/s off, most of all where the measured one is near zero."}, "notes": ["Spin–orbit coupling is left out, which can move the gradients at and beside Au. In our tests it moved some heavy elements' by next to nothing, and Bi's in Bi₂Se₃ by over half.", "The line was fitted to shifts from −1.47 to +2.45 mm/s, so one outside that range may be further off."], "values": {"sites": {"Au": {"isomer_shift_mm_per_s": null, "quadrupole_splitting_mm_per_s": -1.61, "Vzz_1e21_V_per_m2": -15.2, "asymmetry": 0, "Vzz_axis": "along c"}}}, "structure": {"cell": {"a": 3.435, "c": 10.524}, "sites": [["Y", "1a", 0, 0, 0], ["Y", "2g", 0, 0, 0.3171], ["Ru", "2h", 0.5, 0.5, 0.1649], ["Au", "1d", 0.5, 0.5, 0.5]], "relaxed_in": "r²SCAN", "starting_structure": "a calculated one from the Alexandria database"}, "ground_state": {"method": "r²SCAN", "program": "dft", "energy_above_hull_meV_per_atom": 0, "magnetic_order": "none"}, "notes_on_the_results": {"notes": ["The parameters are for atoms at rest. Velocities are for the γ ray of 77.3 keV. The splitting has the sign of eQVzz, for the ground level's tabulated quadrupole moment Q of +547 mb (Stone, IAEA, INDC(NDS)-0833, 2021).", "At Au the isomer shift comes out as +6.37 mm/s.", "By Löwdin's projections in the DFT code, Au's d orbitals hold 9.62 electrons, and dxy + dx²−y² − (dxz + dyz)/2 − dz² is +0.02, with z along the axis of Vzz. These counts move charge from anions to cations, so they compare only between sites with like neighbours, and to about 0.03 electron. A positive imbalance makes Vzz more positive, but uneven p orbitals, which aren't counted, often outweigh it.", "The isomer shift is against a source in Pt, from the density at the nucleus by a straight line that is fitted to the measured shifts of 12 sites. It misses those by nearly a fifth of their range, so the shift isn't given as a value."]}, "run_times": {"this_property": ["r²SCAN single point with electric field gradients (6 atoms, 3,240 k-points): 19 s on 4 vCPUs (AMD EPYC).", "r²SCAN single point with electric field gradients on a coarser k-mesh as a check (6 atoms, 1,452 k-points): 28 s on 4 vCPUs (Intel Xeon).", "r²SCAN single point (6 atoms, 726 k-points): 18 s on 4 vCPUs (AMD EPYC).", "Together these used 4.3 vCPU-minutes."]}}